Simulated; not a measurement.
{"formula": "Rb3ScSb2Te6", "space_group": "C2/m", "property": "band gap", "method": {"name": "HSE06, without phonons or spin–orbit coupling, but for the values that name the coupling", "program": "dft", "known_error": "In our tests on 150 semiconductors to which it gave 1 to 4 eV, HSE06 missed the measured gap by 0.3 eV on average, and was up to about 1 eV too narrow in ionic ones."}, "notes": ["The change that spin–orbit coupling makes to the gap is from HSE06 made self-consistent with it.", "In our tests on 16 gaps under 4 eV, HSE06 with the coupling was 0.2 eV narrower than measured on average, and it can be 1 eV narrower in an ionic crystal.", "Coordinates of k are in the reciprocal axes of the conventional cell."], "structure": {"cell": {"a": 7.684, "b": 13.303, "c": 8.79, "beta": 106.93}, "sites": [["Rb", "2a", 0, 0, 0], ["Rb", "4g", 0, 0.3287, 0], ["Sc", "2d", 0, 0.5, 0.5], ["Sb", "4h", 0, 0.1661, 0.5], ["Te", "4i", 0.2436, 0, 0.6969], ["Te", "8j", 0.2259, 0.3389, 0.695]], "relaxed_in": "r²SCAN+rVV10", "starting_structure": "a calculated one from the Alexandria database"}, "values": {"band_gap_eV": 1.71, "gap_type": "indirect", "valence_top_at": "zone-boundary point k = (0.5, 0.5, −0.5)", "conduction_bottom_at": "zone-boundary point k = (0, 0, 0.5)", "least_direct_gap_eV": 1.82, "least_direct_gap_at": "zone-boundary point k = (0, 0, 0.5)", "band_gap_with_spin_orbit_eV": 1.57, "least_direct_gap_with_spin_orbit_eV": 1.7}, "ground_state": {"method": "r²SCAN+rVV10", "program": "dft", "energy_above_hull_meV_per_atom": 0, "band_gap_eV": 1.48, "band_gap_with_spin_orbit_eV": 1.36, "magnetic_order": "none"}, "run_times": {"this_property": ["HSE06 single point with band energies (12 atoms, 36 k-points, bands at 6 k-points): 42 s on 32 vCPUs (Intel Xeon).", "HSE06 single point with band energies (12 atoms, 12 k-points, bands at 2 k-points): 20 s on 16 vCPUs (Intel Xeon).", "HSE06+SOC single point with band energies (12 atoms, 12 k-points, bands at 2 k-points): 99 s on 32 vCPUs (Intel Xeon).", "Together these used 81 vCPU-minutes."]}}